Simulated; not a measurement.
{"formula": "(O2)PtF6", "space_group": "R-3", "property": "electric field gradients and quadrupole couplings", "method": {"name": "r²SCAN+rVV10", "program": "dft", "known_error": "In our tests on 74 crystals, none a known magnet or with a U, 83 quadrupole couplings lay typically 10% from the measured ones, but small ones can be far off, and in four salts with nearly degenerate d orbitals Fe's Mössbauer splittings were mostly 1.6 to 3 times too large."}, "notes": ["The gradients are for atoms at rest. Vzz is the tensor's principal value of largest size. A coupling is the size of eQVzz/h, for the isotope's tabulated quadrupole moment Q (Stone, IAEA, INDC(NDS)-0833, 2021). A site's number counts its element's sites in the structure's order.", "Spin–orbit coupling is left out, which can move the gradients at and beside Pt. In our tests it moved some heavy elements' by next to nothing, and Bi's in Bi₂Se₃ by over half.", "The gradients are those of the magnetic state, whose order, uneven filling of the orbitals or slight distortion can give a site a gradient or an asymmetry that the structure's symmetry forbids. Where it makes a site's atoms differ, the largest is given. An NQR line leaves out the hyperfine field of that order, which would split it.", "The remaining notes are on the crystal's structure and ground state.", "The magnetic orders were compared without spin–orbit coupling, which is strong on Pt, and can change which is lowest.", "r²SCAN+rVV10 can give a metal moments that are too large, or that the real one lacks, and can choose the wrong order."], "caution": "Some of these results are doubtful; see the notes after them.", "values": {"sites": {"Pt1": {"Vzz_1e21_V_per_m2": null}, "Pt2": {"Vzz_1e21_V_per_m2": null}, "O1": {"Vzz_1e21_V_per_m2": 9.46, "asymmetry": 0.0, "Vzz_axis": "along c (towards a neighbouring O)", "isotope": "17O", "quadrupole_coupling_size_MHz": 5.85, "highest_NQR_line_MHz": 1.76}, "O2": {"Vzz_1e21_V_per_m2": -13.5, "asymmetry": 0.24, "Vzz_axis": "at 90° to its shortest bond (to O)", "isotope": "17O", "quadrupole_coupling_size_MHz": 8.38, "highest_NQR_line_MHz": 2.49}, "F1": {"Vzz_1e21_V_per_m2": 20.9, "asymmetry": 0.52}, "F2": {"Vzz_1e21_V_per_m2": 21.1, "asymmetry": 0.27}, "F3": {"Vzz_1e21_V_per_m2": 21.5, "asymmetry": 0.38}, "F4": {"Vzz_1e21_V_per_m2": 20.2, "asymmetry": 0.28}}}, "structure": {"cell": {"a": 14.583, "c": 7.833}, "sites": [["Pt", "3a", 0, 0, 0], ["Pt", "9e", 0.5, 0, 0], ["O", "6c", 0, 0, 0.4259], ["O", "18f", 0.0263, 0.4927, 0.4534], ["F", "18f", 0.0246, 0.2915, 0.292], ["F", "18f", 0.0333, 0.9159, 0.8606], ["F", "18f", 0.0728, 0.5773, 0.8019], ["F", "18f", 0.087, 0.8746, 0.4651]], "relaxed_in": "r²SCAN+rVV10", "starting_structure": "a calculated one from the Materials Project"}, "ground_state": {"method": "r²SCAN+rVV10", "program": "dft", "energy_above_hull_meV_per_atom": 0, "magnetic_order": "ferrimagnetic", "kind_of_order_is_decided_in_this_method": false}, "notes_on_the_results": {"notes": ["In 10²¹ V/m², Vzz comes out as −26.2 (asymmetry 0.00) at Pt1 and −24.2 (asymmetry 0.75) at Pt2. That isn't given as a value, since it's what is left of large parts that cancel, on which our codes have disagreed.", "By Löwdin's projections, O1's p orbital along the axis of Vzz holds 1.19 electrons, and the two across it 1.39 each on average; O2's p orbital along the axis of Vzz holds 1.48 electrons, and the two across it 1.22 each on average. These counts move charge from anions to cations, so they compare only between sites with like neighbours, and to about 0.03 electron. In our tests such counts followed large changes of a gradient, but not always those of about 10%.", "At F1, F2, F3 and F4, a coarser mesh of k-points may change the gradient by up to a quarter, or by 0.04 × 10²¹ V/m² where it is small.", "The remaining notes are on the crystal's structure and ground state.", "The crystal's relaxation moved far from the starting structure.", "The crystal's relaxation began in space group Ia-3 with 36 atoms in the primitive cell, and didn't keep that symmetry.", "The magnetic order is undecided, since the states that were compared may fill their orbitals differently.", "The crystal's O₂ or O₃ groups have unpaired electrons, which r²SCAN+rVV10 spreads into a band. The superoxides of K, Rb and Cs are really insulators (Kováčik et al., 2012, arXiv:1206.1423), and this crystal may well be one too."]}, "run_times": {"this_property": ["r²SCAN+rVV10 single point with electric field gradients, 2 runs (36 atoms, spin-polarised): 74 s (108 k-points) and 2.9 min (256 k-points) on 16 vCPUs (AMD EPYC).", "r²SCAN+rVV10 single point (36 atoms, 224 k-points, spin-polarised): 2.2 min on 16 vCPUs (AMD EPYC).", "Together these used 1.7 vCPU-hours."]}}